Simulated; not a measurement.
{"formula": "Ag2Au", "space_group": "Cmcm", "property": "electric field gradients and quadrupole couplings", "method": {"name": "r²SCAN", "program": "dft", "known_error": "These runs use's own PAW data, which differ from the ground state's."}, "notes": ["The gradients are for atoms at rest. Vzz is the tensor's principal value of largest size. A coupling is the size of eQVzz/h, for the isotope's tabulated quadrupole moment Q (Stone, IAEA, INDC(NDS)-0833, 2021).", "Spin–orbit coupling is left out, which can move the gradients at and beside Au. In our tests it moved some heavy elements' by next to nothing, and Bi's in Bi₂Se₃ by over half."], "caution": "Some of these results are doubtful; see the notes after them.", "values": {"sites": {"Ag": {"Vzz_1e21_V_per_m2": -0.47, "asymmetry": 0.95}, "Au": {"Vzz_1e21_V_per_m2": -1.57, "asymmetry": 0.39, "Vzz_axis": "along c", "isotope": "197Au", "quadrupole_coupling_size_MHz": 20.7, "highest_NQR_line_MHz": 10.6}}}, "structure": {"cell": {"a": 8.68, "b": 5.026, "c": 4.786}, "sites": [["Ag", "8g", 0.1663, 0.1661, 0.25], ["Au", "4c", 0, 0.6653, 0.25]], "relaxed_in": "r²SCAN", "starting_structure": "a calculated one from the Alexandria database"}, "ground_state": {"method": "r²SCAN", "program": "dft", "energy_above_hull_meV_per_atom": 7, "magnetic_order": "none"}, "notes_on_the_results": {"notes": ["At Au, a coarser mesh of k-points changes the gradient by 5%.", "By Löwdin's projections in the DFT code, Au's d orbitals hold 9.81 electrons, and dxy + dx²−y² − (dxz + dyz)/2 − dz² is 0.00, with z along the axis of Vzz. These counts move charge from anions to cations, so they compare only between sites with like neighbours, and to about 0.03 electron. A positive imbalance makes Vzz more positive, but uneven p orbitals, which aren't counted, often outweigh it.", "The gradient at Au is less sure than the known error says. Those of linear gold(I) were 11 to 38% too small, and those of square-planar gold(III) up to 1.9 mm/s off, most of all where the measured one is near zero.", "At Ag, a coarser mesh of k-points may change the gradient by up to a quarter, or by 0.04 × 10²¹ V/m² where it is small.", "Where the asymmetry is near 1, Vzz's sign and axis say little.", "The remaining notes are on the crystal's structure and ground state.", "Another structure of this formula, one from Alexandria in space group Immm, lies 6 meV per atom below the crystal."]}, "run_times": {"this_property": ["r²SCAN single point with electric field gradients (6 atoms, 3,840 k-points): 1.8 min on 4 vCPUs (Intel Xeon).", "r²SCAN single point with electric field gradients on a coarser k-mesh as a check (6 atoms, 1,792 k-points): 51 s on 4 vCPUs (Intel Xeon).", "r²SCAN single point (6 atoms, 900 k-points): 18 s on 4 vCPUs (AMD EPYC).", "Together these used 12 vCPU-minutes."]}}